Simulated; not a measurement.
{"material": "amorphous Hf₀.₇Ti₀.₃O₂ on 4H-SiC", "family": "amorphous insulators on GaN and silicon carbide", "design": {"channel": "4H-SiC", "host": "Hf", "guest": "Ti", "share": 0.3, "nitrogen": 0}, "what": "one cell of amorphous Hf₀.₇Ti₀.₃O₂", "formula": "Hf23Ti10O66", "method": "Quenched from the melt with the learned potential PET-MAD, which also gave the vibrations, and relaxed with its cell in r²SCAN (our DFT code). The gap with vibrations is from one snapshot, so its difference from the gap at rest is noisy. A gap is at Γ. It passes over one filled level for every 20 anions, and up to as many empty ones that are spread over fewer than ten atoms. The optical permittivity is from r²SCAN in VASP.", "check_against_measurements": {"summary": "Barriers for holes were compared with 18 photoemission values from three groups, mostly of simple oxides on GaN. A change of insulator within one group's values was 0.63 eV off, against 1.03 eV for predicting no change, but among the metal oxides alone it was hardly better than predicting no change. Barriers for electrons failed the same check (1.6 eV off, no better than no change), and oxynitrides, the interface's own dipole and the other properties are unchecked.", "properties": {"barrier for holes": {"bar": "missed, with an error in a change of 0.63 eV, where 0.5 was allowed and predicting no change gives 1.03", "least_change_taken_as_resolved": "0.65 eV"}}, "failed": {"barrier for electrons": "an error in a change of 1.63 eV, against a bar of 0.50 and 1.60 for predicting no change"}}, "caveats": ["The hybrid's gaps of these glasses can miss those of real films by about 2 eV either way. Silica's is 9.9 eV against a measured 8.9 (Afanas'ev and Stesmans, 2000), and MgO's barriers on GaN are 2.3 eV for holes and 0.1 for electrons, against a measured 1.2 and 2.8 (Supardan and colleagues, 2019)."], "caution": "Some of these results are doubtful; see the notes after them.", "quench_ps": 13.8, "partly_crystallised": false, "density_g_cm3": 7.23, "optical_permittivity_zz": 4.315, "gap_ev": {"r2scan": 3.594, "hse06": 4.853, "dielectric_dependent_pbe0": 5.443, "dielectric_dependent_pbe0_with_vibrations": 5.119}, "cations": {"Hf": {"anions_around": 6.174, "median_bond_angstrom": 2.092}, "Ti": {"anions_around": 5.8, "median_bond_angstrom": 1.962}}, "largest_force_left_ev_angstrom": 0.055, "structure_from_learned_potential": {"lattice_angstrom": [[10.906, 0.0, 0.0], [0.0, 10.906, 0.0], [0.0, 0.0, 10.906]], "sites_fractional": [["O", 0.6828, 0.1087, 0.6135], ["Ti", 0.7245, 0.7925, 0.3337], ["O", 0.7625, 0.9678, 0.274], ["O", 0.2619, 0.0893, 0.8078], ["Hf", 0.1536, 0.156, 0.9557], ["Ti", 0.1393, 0.4004, 0.3495], ["O", 0.7186, 0.3919, 0.6591], ["Hf", 0.234, 0.0899, 0.3007], ["O", 0.6089, 0.134, 0.379], ["O", 0.7465, 0.4358, 0.3783], ["Hf", 0.8795, 0.1132, 0.1852], ["O", 0.5636, 0.9298, 0.9429], ["O", 0.5965, 0.8271, 0.2181], ["O", 0.6529, 0.5597, 0.1676], ["O", 0.1878, 0.0787, 0.1214], ["Hf", 0.7574, 0.0483, 0.4508], ["Hf", 0.7679, 0.5013, 0.8108], ["Hf", 0.6657, 0.5212, 0.5259], ["O", 0.8848, 0.4818, 0.1788], ["Hf", 0.6144, 0.0105, 0.7624], ["O", 0.3679, 0.7667, 0.332], ["O", 0.83, 0.6314, 0.4992], ["O", 0.7674, 0.0524, 0.0377], ["Hf", 0.9087, 0.5436, 0.3557], ["O", 0.0394, 0.0304, 0.8857], ["O", 0.6893, 0.8373, 0.7667], ["O", 0.7473, 0.8642, 0.4957], ["O", 0.1953, 0.7223, 0.1569], ["O", 0.442, 0.0081, 0.6977], ["O", 0.4533, 0.2653, 0.5529], ["O", 0.6185, 0.6701, 0.3873], ["O", 0.557, 0.3546, 0.0679], ["Hf", 0.0102, 0.3998, 0.0603], ["O", 0.3004, 0.2763, 0.9796], ["O", 0.1542, 0.385, 0.182], ["O", 0.5276, 0.3632, 0.3003], ["O", 0.7558, 0.2614, 0.1621], ["O", 0.2666, 0.6726, 0.5311], ["O", 0.8959, 0.5445, 0.964], ["Ti", 0.3719, 0.4179, 0.5806], ["Hf", 0.0593, 0.9341, 0.6288], ["Hf", 0.5741, 0.7455, 0.9015], ["Hf", 0.8067, 0.7499, 0.6483], ["O", 0.9222, 0.0417, 0.5511], ["O", 0.9378, 0.8473, 0.742], ["O", 0.0142, 0.792, 0.9754], ["Ti", 0.324, 0.9268, 0.8258], ["O", 0.3774, 0.5124, 0.7273], ["Hf", 0.381, 0.3681, 0.1237], ["Ti", 0.2946, 0.6381, 0.0402], ["O", 0.3596, 0.2182, 0.2446], ["O", 0.0674, 0.8199, 0.4976], ["O", 0.5549, 0.0933, 0.116], ["O", 0.7501, 0.7863, 0.0202], ["O", 0.1463, 0.5546, 0.7458], ["O", 0.3568, 0.0875, 0.4422], ["O", 0.6716, 0.6212, 0.6866], ["Ti", 0.0022, 0.1922, 0.5014], ["Hf", 0.7882, 0.223, 0.7258], ["O", 0.213, 0.862, 0.7141], ["O", 0.9885, 0.3853, 0.4237], ["O", 0.123, 0.2136, 0.3679], ["Hf", 0.3219, 0.1395, 0.6313], ["O", 0.277, 0.3067, 0.6978], ["O", 0.5956, 0.1775, 0.8358], ["O", 0.9924, 0.2168, 0.0846], ["O", 0.8839, 0.1611, 0.3671], ["Hf", 0.2896, 0.6744, 0.7053], ["Ti", 0.6709, 0.3966, 0.2272], ["O", 0.1649, 0.9167, 0.2905], ["O", 0.3647, 0.5386, 0.1983], ["O", 0.2656, 0.4075, 0.4528], ["O", 0.8996, 0.6135, 0.746], ["O", 0.2765, 0.9219, 0.9802], ["Ti", 0.7835, 0.6275, 0.0822], ["O", 0.8037, 0.0567, 0.8091], ["Hf", 0.4862, 0.672, 0.2467], ["O", 0.1442, 0.0986, 0.577], ["Ti", 0.6336, 0.9563, 0.1049], ["O", 0.8391, 0.7019, 0.2489], ["O", 0.6653, 0.5851, 0.9344], ["O", 0.4912, 0.5055, 0.5107], ["O", 0.7834, 0.3244, 0.8878], ["O", 0.4327, 0.7774, 0.7877], ["Hf", 0.1357, 0.8887, 0.0997], ["Hf", 0.8946, 0.9366, 0.9278], ["Ti", 0.4727, 0.2145, 0.3854], ["Hf", 0.6529, 0.2175, 0.003], ["O", 0.2329, 0.7042, 0.8975], ["Hf", 0.2435, 0.4165, 0.8485], ["O", 0.9638, 0.9645, 0.1144], ["O", 0.3606, 0.4936, 0.9721], ["O", 0.0818, 0.3195, 0.8937], ["O", 0.9414, 0.2632, 0.6372], ["O", 0.0914, 0.5799, 0.3446], ["Hf", 0.1933, 0.74, 0.375], ["O", 0.4539, 0.7141, 0.0511], ["Hf", 0.0418, 0.6428, 0.8742], ["O", 0.1301, 0.5268, 0.9912]]}, "structure_after_r2scan": {"lattice_angstrom": [[11.119, 0.141, -0.119], [0.141, 10.811, 0.292], [-0.119, 0.292, 10.788]], "sites_fractional": [["O", 0.6911, 0.1054, 0.6189], ["Ti", 0.7236, 0.7876, 0.3377], ["O", 0.7526, 0.9691, 0.2759], ["O", 0.2423, 0.088, 0.805], ["Hf", 0.1525, 0.1627, 0.9495], ["Ti", 0.1379, 0.388, 0.3429], ["O", 0.7269, 0.3915, 0.6629], ["Hf", 0.2335, 0.0875, 0.2997], ["O", 0.5909, 0.1284, 0.3898], ["O", 0.7498, 0.4356, 0.3809], ["Hf", 0.8849, 0.1242, 0.1908], ["O", 0.5774, 0.9311, 0.9484], ["O", 0.5968, 0.824, 0.2145], ["O", 0.6572, 0.5598, 0.169], ["O", 0.1881, 0.0848, 0.1188], ["Hf", 0.748, 0.049, 0.4507], ["Hf", 0.7686, 0.5009, 0.8142], ["Hf", 0.6673, 0.5212, 0.5259], ["O", 0.8995, 0.4879, 0.1823], ["Hf", 0.6108, 0.0131, 0.7663], ["O", 0.3761, 0.7546, 0.3377], ["O", 0.8301, 0.6363, 0.496], ["O", 0.7699, 0.064, 0.0487], ["Hf", 0.9117, 0.5383, 0.3638], ["O", 0.0486, 0.0141, 0.9265], ["O", 0.6875, 0.837, 0.7633], ["O", 0.7372, 0.862, 0.4963], ["O", 0.1982, 0.7216, 0.1543], ["O", 0.4357, 0.0215, 0.7188], ["O", 0.4419, 0.2669, 0.5622], ["O", 0.6169, 0.6655, 0.3877], ["O", 0.5484, 0.3607, 0.0666], ["Hf", 0.016, 0.411, 0.0549], ["O", 0.2974, 0.2805, 0.9748], ["O", 0.1617, 0.3883, 0.1746], ["O", 0.5231, 0.3643, 0.304], ["O", 0.7519, 0.2694, 0.1644], ["O", 0.2801, 0.6173, 0.5241], ["O", 0.8978, 0.5503, 0.9614], ["Ti", 0.3581, 0.4422, 0.5718], ["Hf", 0.0661, 0.9197, 0.6055], ["Hf", 0.5745, 0.7494, 0.906], ["Hf", 0.804, 0.7511, 0.6484], ["O", 0.9242, 0.0207, 0.5315], ["O", 0.9612, 0.8238, 0.7293], ["O", 0.0097, 0.7868, 0.989], ["Ti", 0.318, 0.9217, 0.8306], ["O", 0.3751, 0.5157, 0.7296], ["Hf", 0.3766, 0.3694, 0.1229], ["Ti", 0.2922, 0.6458, 0.0327], ["O", 0.3572, 0.2158, 0.2452], ["O", 0.0947, 0.7991, 0.4862], ["O", 0.5529, 0.1005, 0.1132], ["O", 0.7641, 0.7883, 0.0229], ["O", 0.1476, 0.5785, 0.7398], ["O", 0.345, 0.0917, 0.4533], ["O", 0.6735, 0.6216, 0.6809], ["Ti", 0.9934, 0.1882, 0.4969], ["Hf", 0.7873, 0.2183, 0.7353], ["O", 0.2289, 0.8711, 0.6883], ["O", 0.9936, 0.3746, 0.4348], ["O", 0.1031, 0.2005, 0.3456], ["Hf", 0.3088, 0.1493, 0.6338], ["O", 0.261, 0.3218, 0.6883], ["O", 0.6103, 0.1808, 0.8351], ["O", 0.9882, 0.2279, 0.0852], ["O", 0.8639, 0.1719, 0.3694], ["Hf", 0.291, 0.682, 0.6947], ["Ti", 0.6639, 0.3958, 0.2349], ["O", 0.1806, 0.9099, 0.2856], ["O", 0.3664, 0.5401, 0.1952], ["O", 0.2727, 0.3818, 0.4303], ["O", 0.898, 0.6034, 0.7405], ["O", 0.2894, 0.9261, 0.9896], ["Ti", 0.7931, 0.6258, 0.0868], ["O", 0.8122, 0.0446, 0.8198], ["Hf", 0.4891, 0.6678, 0.2417], ["O", 0.1352, 0.0982, 0.5698], ["Ti", 0.6382, 0.9655, 0.115], ["O", 0.8362, 0.6991, 0.2526], ["O", 0.672, 0.5904, 0.9358], ["O", 0.4971, 0.4934, 0.5137], ["O", 0.7862, 0.3227, 0.8961], ["O", 0.4356, 0.7769, 0.7874], ["Hf", 0.1352, 0.8981, 0.095], ["Hf", 0.89, 0.9372, 0.9585], ["Ti", 0.4589, 0.2191, 0.3984], ["Hf", 0.6511, 0.229, 0.0066], ["O", 0.2322, 0.7307, 0.8856], ["Hf", 0.2389, 0.4261, 0.8432], ["O", 0.9634, 0.9642, 0.1412], ["O", 0.3536, 0.502, 0.9685], ["O", 0.0792, 0.3314, 0.8886], ["O", 0.9348, 0.2386, 0.6401], ["O", 0.0917, 0.5677, 0.3439], ["Hf", 0.2044, 0.7214, 0.36], ["O", 0.4523, 0.7155, 0.0481], ["Hf", 0.0337, 0.6621, 0.8598], ["O", 0.1317, 0.5403, 0.9795]]}, "notes_on_the_results": {"known_limit": "Against 12 measured cases on GaN and SiC, ten of this method's conduction edges were within about 0.8 eV, as often high as low. MgO's was about 3 eV too low, and that of an oxide of Al and Ti 1.5 eV too high. So a change in the barrier for electrons between insulators was no better than predicting none. "}, "run_times": ["r²SCAN and HSE06 on the channel's crystal in our DFT code (8 atoms): 8 s on 16 vCPUs (Intel Xeon).", "melt, quench and vibrations of the glass with PET-MAD, 6 runs (99 atoms): 1,071 to 1,687 s each on 4 vCPUs (AMD EPYC, Intel Xeon).", "r²SCAN relaxation of the glass in our DFT code, 6 runs (99 atoms): 210 to 593 s each on 16 vCPUs (AMD EPYC).", "levels of the glass in our DFT code, once with HSE06 and twice with dielectric-dependent PBE0, 6 runs (99 atoms): 359 to 707 s each on 16 vCPUs (AMD EPYC, Intel Xeon).", "melt and quench of the insulator on the channel with PET-MAD, 10 runs (270 atoms): 765 to 1,961 s each on 16 vCPUs (AMD EPYC, Intel Xeon).", "r²SCAN relaxation of the stack in our DFT code, 10 runs (366 atoms): 201 to 482 s each on 16 vCPUs (AMD EPYC)."]}